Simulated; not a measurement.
{"formula": "Rb2PuO5", "space_group": "P4/mmm", "property": "orbital make-up of the electronic states", "method": {"name": "r²SCAN, with Löwdin's projections of the states", "program": "our DFT code", "known_error": "In our tests on 61 crystals, our DFT code and VASP agreed within 0.05 eV on a centre and 1 point on a share nine times in ten, but another choice of orbitals often changes a share by 10 to 60% of itself, and typically moves a centre by 0.1 eV, or by 0.3 for an early metal's d and 0.7 for a metal's p."}, "notes": ["Our DFT code projects the states on free atoms' orbitals, made orthogonal by Löwdin's method, and our own script averages over energy, so counts and shares are approximate.", "A shell's centre is the mean energy of the middle 80% of its filled states, over all its element's atoms, and its marks are the means around their 10% and 90% points. Its count includes its share of the bonds, so a formally empty shell has one too.", "What a shell has below the lowest energy that is counted, as in the 2s bands of N, O and F, is left out, so its count can be short.", "Energies are from the Fermi level, and states are counted down to −12 eV, or −17 for Rb 4p. A shell may have gaps between its marks, so its centre is a mean and needn't be a level. Weight in a distant band can pull a mark far out, and the centre too.", "In reality the 5f states of Pu are much changed by spin–orbit coupling and by correlation, which are left out, so their figures are only a rough guide.", "Densities of states are of both spins, and are converged to about 5%, except beside narrow peaks and in dips. Those at the Fermi level are averaged over about 0.1 eV, so beside a steep edge they take in its tail.", "The empty d shell of Rb isn't projected on, though those of Ca, Sr and Ba are. So the other atoms' figures take in part of that weight, and can read up to about a fifth higher than they would beside one of those three.", "The rest of the states lies in shells that aren't named, such as most elements' outer s, or in no orbital, as between the atoms. Most metals' empty p shells aren't projected on, so their neighbours' counts and shares take in part of that weight.", "The d shell of Pu is wide enough to take in part of the neighbours' states, so its weight in the filled states and at the Fermi level can be too high.", "These states are calculated without spin–orbit coupling, which would split Rb 4p.", "The remaining notes are on the crystal's structure and ground state.", "A partly filled 5f shell has several states in r²SCAN, and a calculation can end in one that is up to 0.1 eV per atom above the lowest, with another gap and another ranking of the magnetic orders.", "r²SCAN can give a metal moments that are too large, or that the real one lacks, and can choose the wrong order."], "caution": "The crystal's structure or ground state is in some doubt; see the notes after the results.", "values": {"filled_shells": {"Rb 4p": {"electrons_per_atom": 6.0, "centre_eV": -9.46, "lower_mark_eV": -9.6, "upper_mark_eV": -9.3}, "Pu 6d": {"electrons_per_atom": 1.7, "centre_eV": -3.66, "lower_mark_eV": -5.9, "upper_mark_eV": -2.9}, "Pu 5f": {"electrons_per_atom": 4.9, "centre_eV": -2.04, "lower_mark_eV": -3.4, "upper_mark_eV": -0.5}, "O 2p": {"electrons_per_atom": 4.5, "centre_eV": -2.43, "lower_mark_eV": -3.9, "upper_mark_eV": -0.7}}, "states_at_the_fermi_level_per_eV_per_atom": 0.41, "mean_states_per_eV_per_atom_in_ranges_from_the_fermi_level": {"−1.5 to 0 eV": 0.75, "−0.3 to 0 eV": 0.32, "0 to 0.3 eV": 0.41, "0 to 1.5 eV": 0.083}, "shares_at_the_fermi_level_percent": {"O 2p": 75, "Pu 5f": 15, "the rest": 10}, "states_at_the_fermi_level_per_eV_per_atom_of_its_element": {"Pu 6d": 0.013, "Pu 5f": 0.5, "O 2p": 0.49}}, "structure": {"cell": {"a": 6.246, "c": 4.308}, "sites": [["Rb", "2e", 0, 0.5, 0.5], ["Pu", "1a", 0, 0, 0], ["O", "1b", 0, 0, 0.5], ["O", "4j", 0.2109, 0.2109, 0]], "relaxed_in": "r²SCAN", "starting_structure": "a calculated one from the Alexandria database"}, "ground_state": {"method": "r²SCAN", "program": "our DFT code", "energy_above_hull_meV_per_atom": 84, "magnetic_order": "ferromagnetic", "kind_of_order_is_decided_in_this_method": false}, "notes_on_the_results": {"notes": ["Within 1.5 eV of the Fermi level the density of states, per eV and atom and averaged over about 0.1 eV, is highest (1.60) at −0.60 eV. It stays above half of that from −1.08 to −0.48 eV. Within 1.5 eV of the Fermi level it is lowest (0.000) at +1.10 eV.", "The remaining notes are on the crystal's structure and ground state.", "The ground state's moments on plutonium are the spins alone, without the orbital moments that spin–orbit coupling brings. The real moments on plutonium, and their order, may be quite different, or they may vanish.", "The magnetic order is undecided, since the lowest states are too close to rank with confidence.", "r²SCAN puts the filled 5f levels of plutonium too high and the empty ones too low, which can close a gap, and then makes its magnetic order unreliable. Such salts are usually insulators, so the real crystal may well have a gap."]}, "run_times": {"this_property": ["Our DFT code, r²SCAN single point with density of states, 2 runs (8 atoms, 288 k-points, 1,815-point k-mesh for the density of states, spin-polarised): 21 to 42 s each on 16 vCPUs."]}}